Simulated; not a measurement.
{"formula": "Sr2(PO4)I", "space_group": "P2_1/c", "property": "large polarons", "method": {"name": "r²SCAN, by Fröhlich's model and Feynman's solution of it, from the band masses, the Born charges and the vibrations at Γ", "program": "dft", "known_error": "In our tests on six simple semiconductors and halides, the electrons' coupling lay within 20% of the value that follows from measurements in five (listed by Devreese, arXiv:cond-mat/0004497) and was half of it in CuCl (whose measured phonon we took from memory), and holes, edges of d or f bands and compounds of Pb, Bi or Po weren't tested."}, "notes": ["Spin–orbit coupling is left out. Where an edge is made of the levels of I, other than s levels, it can change that carrier's mass severalfold, and the other values change with the mass.", "Masses are in electron masses, at the polar phonons' energy from each band edge, and α is the Fröhlich coupling. The model leaves out short-range forces, which can trap a carrier whatever its α.", "Here k is in the reciprocal vectors of the cell that is given.", "The remaining notes are on the crystal's structure and ground state.", "The gap in r²SCAN is typically 20 to 30% too narrow, by our tests.", "With spin–orbit coupling a gap in r²SCAN is usually too narrow, so it needn't be nearer the real one than the gap without."], "caution": "The crystal's structure or ground state is in some doubt; see the notes after the results.", "structure": {"cell": {"a": 9.157, "b": 8.93, "c": 8.436, "beta": 112.09}, "sites": [["Sr", "4e", 0.1475, 0.1954, 0.0381], ["Sr", "4e", 0.2463, 0.6718, 0.9495], ["P", "4e", 0.0415, 0.5531, 0.2417], ["O", "4e", 0.0684, 0.1121, 0.7113], ["O", "4e", 0.1039, 0.5824, 0.4365], ["O", "4e", 0.1238, 0.6656, 0.1646], ["O", "4e", 0.139, 0.0825, 0.3346], ["I", "4e", 0.4912, 0.0998, 0.743]], "relaxed_in": "r²SCAN", "starting_structure": "a calculated one from the Materials Project"}, "values": {"electron_frohlich_coupling": 3.07, "electron_polaron_binding_meV": 100, "electron_polaron_mass_m_e": 0.8, "hole_frohlich_coupling": 7.35, "hole_polaron_binding_meV": null, "hole_polaron_mass_m_e": null, "mean_longitudinal_polar_phonon_meV": 31}, "ground_state": {"method": "r²SCAN", "program": "dft", "energy_above_hull_meV_per_atom": 0, "magnetic_order": "none"}, "notes_on_the_results": {"notes": ["ε∞ is 2.97 and ε₀ is 7.96, and 1/ε∞ − 1/ε₀, as a mean over directions, is 0.210. The longitudinal polar modes that screen most lie between 7 and 131 meV. One mean stands for them only roughly.", "Electrons, at Γ: the conductivity mass is 0.41, and α uses ⟨√m⟩² = 0.41. Summed over the polar modes, α is 3.07, and with a mean phonon of 31 meV the length √(ħ/2mω) is 17.2 Å. The polaron is bound by 100 meV, and its mass is 0.80.", "Holes, at the zone-boundary point k = (0.5, 0, 0): the conductivity mass is 1.5, and α uses ⟨√m⟩² = 2.5. Summed over the polar modes, α is 7.35, and with a mean phonon of 32 meV the length √(ħ/2mω) is 6.9 Å. The polaron is bound by 278 meV, and its mass is 86. With the band's anisotropy, the coupling adds to the polaron's mass, to first order, as α = 12.40 would in a round band. By direction and band, the masses run from about 0.50 to 15 or more, so one mass stands for them only roughly. The polaron's binding and mass count as no value, since so strongly coupled a carrier may well trap itself and hop, which a large polaron's model doesn't describe. The conductivity mass and the polaron's mass are unsure, since they depend on how the band is interpolated and averaged between the calculated directions.", "Each band within 0.12 eV of an edge is calculated out to 0.4 Å⁻¹ from it, and interpolated smoothly between the calculated directions. The conductivity mass is from the carriers' mean squared speed in those bands, by Boltzmann's weights. Their kT is set to two fifths of the phonons' energy, so that a parabolic band's current would be carried at that energy.", "For the coupling and the range of masses, a band is taken as a parabola in each direction, which understates α and the polaron's mass where it flattens further out. Where it doesn't reach the phonons' energy, the parabola is fitted where it comes nearest to that, and is rough. In the coupling, a split-off band counts by its Boltzmann factor at 300 K, or is left out if it's over 0.04 eV away and flat in some direction. A polaron's mass is the conductivity mass times the factor that Feynman's whole solution gives for the ellipsoid that best fits its band.", "The remaining notes are on the crystal's structure and ground state.", "The ground state's band edges weren't searched for again with spin–orbit coupling, so its gap with that may be too wide."]}, "run_times": {"this_property": ["r²SCAN DFPT Γ-point phonons, permittivity and Born charges with their ground state (32 atoms, 16 k-points, further k-points of its own for the field's response): 1.8 min on 16 vCPUs (AMD EPYC).", "r²SCAN single point with band energies, 2 runs (32 atoms, 16 k-points, bands at 105 k-points): 29 to 34 s each on 16 vCPUs (AMD EPYC).", "Together these used 46 vCPU-minutes."]}}